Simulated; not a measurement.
{"formula": "Mn3Co", "space_group": "P-1", "property": "altermagnetism and spin splitting", "method": {"name": "r²SCAN", "program": "dft", "known_error": "Its classing of a given order agreed with a second analysis for all 137 antiferromagnets in our tests, so it is as sure as the calculated order and structure."}, "notes": ["These values belong to the calculated collinear order, which may well not be the real one, and another order would have others.", "The remaining notes are on the crystal's structure and ground state.", "r²SCAN puts the magnetic metals Cr, Fe and Co too low in energy beside many of their compounds, so one that has been made can seem unstable, most of all where that element is among its competing phases.", "r²SCAN can give a metal moments that are too large, or that the real one lacks, and can choose the wrong order.", "r²SCAN's large moments on Mn made several metals' volumes over 5% too large in our tests."], "caution": "The crystal's structure or ground state is in some doubt; see the notes after the results.", "values": {"is_altermagnet": false, "largest_spin_moment_within_a_sphere_μB": 3.6}, "structure": {"cell": {"a": 5.133, "b": 5.135, "c": 6.533, "alpha": 100.81, "beta": 93.08, "gamma": 111.86}, "sites": [["Mn", "1a", 0, 0, 0], ["Mn", "1c", 0, 0.5, 0], ["Mn", "1d", 0.5, 0, 0], ["Mn", "2i", 0.1632, 0.1756, 0.6665], ["Mn", "2i", 0.3392, 0.8253, 0.3345], ["Mn", "2i", 0.3423, 0.332, 0.33], ["Co", "1e", 0.5, 0.5, 0], ["Co", "2i", 0.1626, 0.6703, 0.6675]], "relaxed_in": "r²SCAN", "starting_structure": "a calculated one from the Open Quantum Materials Database"}, "ground_state": {"method": "r²SCAN", "program": "dft", "energy_above_hull_meV_per_atom": 96, "magnetic_order": "antiferromagnetic"}, "notes_on_the_results": {"notes": ["In the calculated order, spins are opposed in all of the Mn5–Mn6 pairs at 2.53 Å and in none of the Co2–Mn4 pairs at 2.54 Å. An element's sites are numbered as they come in the structure. The real crystal's pattern can be another.", "It isn't an altermagnet, since a translation takes one spin's atoms to the other's, which makes the two spins' bands the same at every k-point. None of the orders that were searched is one.", "The remaining notes are on the crystal's structure and ground state.", "The crystal's relaxation moved far from the starting structure.", "The crystal's relaxation began in space group P1 with 12 atoms in the primitive cell, and ended within 0.03 Å of the higher symmetry of space group P-1.", "Another structure of this formula, one from the Materials Project in space group Cmcm, lies 32 meV per atom below the crystal."]}}